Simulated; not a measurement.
{"formula": "Y4GaSi3", "space_group": "Pmm2", "property": "relaxed structure and formation energy", "method": {"name": "r²SCAN", "program": "dft", "known_error": "On alloys and other crystals with few anions or none in our tests, it missed measured formation enthalpies by 0.05 eV per atom and volumes by 1.5% on average. Its competing phases and elements may have used one too. Put on one zero, their energies agreed within 0.13 meV per atom in nine of ten, but about one magnetic run in fifty ended in another state."}, "notes": ["A learned potential took the relaxation's first steps, and DFT finished it. No distortion of lower symmetry was looked for, except any that an order of spins or orbitals brings, so the crystal may be unstable against one.", "The hull is built from a list of measured and predicted phases of these elements, in the same method. Most of those were relaxed by a learned potential and then loosely by DFT, which in a few left the potential's cell as it was.", "In our tests the cohesive energies of 22 transition metals missed by 0.4 eV per atom on average, and a compound carries its elements' errors in proportion.", "The states at the Fermi level are averaged over about 0.1 eV.", "A label such as Y1 counts that element's sites, in the structure's order.", "The formation energy is relative to hcp Y (ferromagnetic in r²SCAN, unlike the real metal; the moments lower that metal by about 40 meV per Y atom), α-Ga and diamond Si.", "Our list of phases has no other structure of this formula, so none was compared."], "caution": "Some of these results are doubtful; see the notes after them.", "values": {"formation_energy_eV_per_atom": -0.875, "energy_above_hull_meV_per_atom": 4, "cohesive_energy_eV_per_atom": 5.04, "band_gap_eV": 0.0, "states_at_fermi_level_per_eV_per_atom": 0.49, "unenhanced_sommerfeld_coefficient_mJ_per_K2_per_mol_of_atoms": 1.16, "density_g_per_cm3": 4.75, "volume_Å3_per_atom": 22.26, "magnetic_order": "ferrimagnetic", "kind_of_order_is_decided_in_this_method": false, "net_moment_μB_per_formula_unit": 0.1, "dimensions_of_bonding": 3, "is_polar": true, "nearest_neighbours_Å": {"Si–Si": 2.51, "Ga–Si": 2.52, "Y–Ga": 2.98, "Y–Si": 2.98}, "neighbours": {"Y1": "6 Si (4 at 2.98 and 2 at 3.13 Å), 1 Ga at 3.06 Å and 6 Y (2 at 3.55 and 4 at 3.73 Å)", "Y2": "5 Si (4 at 2.98 and 1 at 3.00 Å), 2 Ga at 3.16 Å and 6 Y (2 at 3.60 and 4 at 3.71 Å)", "Y3": "7 Si (4 at 2.98, 1 at 3.02 and 2 at 3.13 Å) and 6 Y (2 at 3.55 and 4 at 3.71 Å)", "Y4": "4 Ga at 2.98 Å, 3 Si (1 at 3.04 and 2 at 3.16 Å) and 6 Y (2 at 3.60 and 4 at 3.73 Å)", "Ga": "2 Si at 2.52 Å (101° apart) and 7 Y (4 at 2.98, 1 at 3.06 and 2 at 3.16 Å)", "Si1 and Si3": "2 Si at 2.51 Å (102° apart) and 7 Y at 2.98 to 3.13 Å", "Si2": "2 Ga at 2.52 Å (101° apart) and 7 Y (4 at 2.98, 1 at 3.02 and 2 at 3.16 Å)"}, "shortest_distances_of_other_pairs_Å": {"Ga–Ga": 3.89}, "lowest_mixture_of_other_formulas": [{"formula": "YSi", "space_group": "Cmcm", "share_of_atoms": 0.5, "formation_energy_eV_per_atom": -0.9, "structure_is_from": "the Materials Project"}, {"formula": "Y2GaSi", "space_group": "P2_1/m", "share_of_atoms": 0.5, "formation_energy_eV_per_atom": -0.858, "structure_is_from": "OQMD"}], "energy_above_that_mixture_meV_per_atom": 4}, "structure": {"cell": {"a": 3.892, "b": 4.291, "c": 10.659}, "sites": [["Y", "1a", 0, 0, 0], ["Y", "1b", 0, 0.5, 0.4951], ["Y", "1c", 0.5, 0, 0.2781], ["Y", "1d", 0.5, 0.5, 0.7798], ["Ga", "1a", 0, 0, 0.7125], ["Si", "1b", 0, 0.5, 0.2139], ["Si", "1c", 0.5, 0, 0.5617], ["Si", "1d", 0.5, 0.5, 0.0648]], "relaxed_in": "r²SCAN", "before_relaxation": {"source": "a calculated one from the Alexandria database", "space_group": "Pmm2", "cell": {"a": 3.898, "b": 4.296, "c": 10.667}, "sites": [["Y", "1a", 0, 0, 0], ["Y", "1b", 0, 0.5, 0.4952], ["Y", "1c", 0.5, 0, 0.2784], ["Y", "1d", 0.5, 0.5, 0.7797], ["Ga", "1a", 0, 0, 0.7138], ["Si", "1b", 0, 0.5, 0.2136], ["Si", "1c", 0.5, 0, 0.5601], ["Si", "1d", 0.5, 0.5, 0.0638]]}}, "notes_on_the_results": {"notes": ["The relaxed crystal is itself among the listed phases, one built by analogy with a form of La₄GaSi₃.", "The magnetic order is undecided, since the lowest states are too close to rank with confidence. DFT often gives a metal weak moments that the real one lacks, so this one's may not be real."]}, "run_times": {"relaxation_and_ground_state": ["The learned potential PET-MAD, first guess at the structure, which DFT may not use (8 atoms): 15 s on 4 vCPUs (AMD EPYC).", "r²SCAN single point, 11 runs (8 atoms): from 10 s (192 k-points, light settings) to 55 s (192 k-points, spin-polarised, light settings) on 4 vCPUs (AMD EPYC), summing to 5.6 min.", "r²SCAN single point (8 atoms, 528 k-points, spin-polarised): 42 s on 16 vCPUs (AMD EPYC).", "r²SCAN relaxation, 3 runs (8 atoms): from 10 s (240 k-points, 4 steps) to 36 s (200 k-points, spin-polarised, 6 steps) on 16 vCPUs (AMD EPYC), summing to 67 s.", "r²SCAN single point with band energies (8 atoms, 528 k-points, bands at 236 k-points, spin-polarised): 49 s on 16 vCPUs (AMD EPYC).", "Together these used 66 vCPU-minutes."]}}